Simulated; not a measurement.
{"formula": "PuS3", "space_group": "P2_1/m", "property": "orbital make-up of the electronic states", "method": {"name": "r²SCAN+rVV10, with Löwdin's projections of the states", "program": "our DFT code", "known_error": "In our tests on 61 crystals, our DFT code and VASP agreed within 0.05 eV on a centre and 1 point on a share nine times in ten, but another choice of orbitals often changes a share by 10 to 60% of itself, and typically moves a centre by 0.1 eV, or by 0.3 for an early metal's d and 0.7 for a metal's p."}, "notes": ["Our DFT code projects the states on free atoms' orbitals, made orthogonal by Löwdin's method, and our own script averages over energy, so counts and shares are approximate.", "A shell's centre is the mean energy of the middle 80% of its filled states, over all its element's atoms, and its marks are the means around their 10% and 90% points. Its count includes its share of the bonds, so a formally empty shell has one too.", "Energies are from the valence-band top, and states are counted down to −12 eV, or −17 for Pu 6d and S 3p. A shell may have gaps between its marks, so its centre is a mean and needn't be a level. Weight in a distant band can pull a mark far out, and the centre too.", "In reality the 5f states of Pu are much changed by spin–orbit coupling and by correlation, which are left out, so their figures are only a rough guide.", "The shares of the highest filled and the lowest empty state are means over any states that are degenerate with them. Those within 0.3 eV can differ, since a flatter band nearby can outweigh that state.", "The rest of the states lies in shells that aren't named, such as most elements' outer s, or in no orbital, as between the atoms. Most metals' empty p shells aren't projected on, so their neighbours' counts and shares take in part of that weight.", "The d shell of Pu is wide enough to take in part of the neighbours' states, so its weight in the filled states can be too high.", "The remaining notes are on the crystal's structure and ground state.", "A partly filled 5f shell has several states in r²SCAN, and a calculation can end in one that is up to 0.1 eV per atom above the lowest, with another gap and another ranking of the magnetic orders.", "r²SCAN puts the filled 5f levels of plutonium too high and the empty ones too low, so the real gap may be much wider than r²SCAN's.", "r²SCAN+rVV10 can choose the wrong magnetic order, or give one to a crystal that really has none."], "caution": "The crystal's structure or ground state is in some doubt; see the notes after the results.", "structure": {"cell": {"a": 5.405, "b": 3.972, "c": 8.829, "beta": 97.57}, "sites": [["Pu", "2e", 0.2186, 0.25, 0.3508], ["S", "2e", 0.0164, 0.25, 0.83], ["S", "2e", 0.6391, 0.25, 0.838], ["S", "2e", 0.734, 0.25, 0.4276]], "relaxed_in": "r²SCAN+rVV10", "starting_structure": "a calculated one from the Alexandria database"}, "values": {"filled_shells": {"Pu 6d": {"electrons_per_atom": 2.4, "centre_eV": null, "lower_mark_eV": null, "upper_mark_eV": -1.4}, "Pu 5f": {"electrons_per_atom": 5.1, "centre_eV": -1.63, "lower_mark_eV": -2.8, "upper_mark_eV": -0.8}, "S 3p": {"electrons_per_atom": 4.2, "centre_eV": -3.02, "lower_mark_eV": -5.3, "upper_mark_eV": -0.9}}, "shares_within_0.3_eV_of_the_valence_band_top_percent": {"S 3p": 57, "Pu 5f": 36, "Pu 6d": 5, "the rest": 3}, "shares_within_0.3_eV_of_the_conduction_band_bottom_percent": {"Pu 5f": 87, "S 3p": 8, "Pu 6d": 3, "the rest": 1}, "shares_of_the_highest_filled_state_percent": {"S 3p": 66, "Pu 5f": 30, "Pu 6d": 3, "the rest": 2}, "shares_of_the_lowest_empty_state_percent": {"Pu 5f": 89, "Pu 6d": 6, "S 3p": 4, "the rest": 1}, "other_spins_edge_below_the_valence_band_top_eV": 0.66, "other_spins_edge_above_the_conduction_band_bottom_eV": 1.23, "top_and_bottom_have_opposite_spins": false}, "ground_state": {"method": "r²SCAN+rVV10", "program": "our DFT code", "energy_above_hull_meV_per_atom": 7, "magnetic_order": "ferromagnetic", "kind_of_order_is_decided_in_this_method": false}, "notes_on_the_results": {"notes": ["Part of Pu 6d lies far down, among the s bands, which pull its lower mark down to −13.2 eV, and can pull its centre too, which comes out at −5.11 eV, so neither is given as a value.", "The remaining notes are on the crystal's structure and ground state.", "The ground state's moments on plutonium are the spins alone, without the orbital moments that spin–orbit coupling brings. The real moments on plutonium, and their order, may be quite different, or they may vanish.", "The magnetic order is undecided, since an order that lay near or below parallel spins in rougher runs has no final run on this structure.", "A distortion to a lower symmetry shifts atoms by up to 0.03 Å, which is averaged out in the structure that is given."]}, "run_times": {"this_property": ["Our DFT code, r²SCAN+rVV10 single point with density of states (32 atoms, 144 k-points, 792-point k-mesh for the density of states, spin-polarised): 46 min on 16 vCPUs (Intel Xeon)."]}}